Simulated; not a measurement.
{"formula": "Ta6CoGa2", "space_group": "P-62m", "property": "optical response and colour of a metal", "method": {"name": "r²SCAN", "program": "dft", "known_error": "In our tests on 21 metals, its reflectance near 633 nm missed the measured one by 4 percentage points in the median, but by 19 to 28 in copper, TiN and AuAl₂, and in an earlier test by 38 in VN."}, "notes": ["The spectrum is that of independent particles, without local fields or spin–orbit coupling. The free electrons' damping isn't calculated, but taken as 0.1 eV. The transitions between bands are smeared by 0.1 eV, and their lifetimes, which would smooth peaks and dips, are left out.", "A reflectance is a flat surface's at normal incidence, and the colour is that of its mirror reflection in daylight. They and ε are means over polarisations. The film is free-standing and has that mean ε, and the sunlight is AM1.5G. The sphere is far smaller than the wavelength, and a value for a range is a mean over photon energy.", "The lowest plasmon is taken as the first energy at which ε₁ rises through zero with an ε₂ under 2, or under 5 if that zero is sharp. The strongest peak of energy loss can lie far higher. Over 8 eV ε₁ often grazes zero, so the plasmon can be many eV wide, and another zero could have counted. Its energy hasn't been tested against measurement.", "The remaining notes are on the crystal's structure and ground state.", "r²SCAN puts the magnetic metals Cr, Fe and Co too low in energy beside many of their compounds, so one that has been made can seem unstable, most of all where that element is among its competing phases."], "values": {"unscreened_plasma_energy_of_free_electrons_eV": 3.64, "least_unscreened_plasma_energy_over_polarisations_eV": 2.02, "polarisation_of_plasmon_and_onset": "along c", "lowest_plasmon_eV": 20.42, "interband_onset_eV": null, "reflectance_percent": {"450 nm": 52, "550 nm": 54, "633 nm": 55, "650 nm": 56}, "permittivity_at_633_nm": {"ε1": 1.8, "ε2": 24}, "interband_ε2": {"0.5 eV": 45, "0.75 eV": 54, "1 eV": 31, "1.25 eV": 33, "1.5 eV": 32, "2 eV": 23, "3 eV": 18, "5 eV": 13}, "colour_CIELAB": {"L*": 78, "a*": 0, "b*": 2, "C*": 2}, "sunlight_absorbed_by_an_opaque_piece_percent": 42, "daylight_through_a_10_nm_film_percent": 20, "width_of_hyperbolic_range_eV": 0.0, "absorption_of_a_small_sphere_in_water_um2_per_um3": {"400 to 700 nm": 12, "700 to 1350 nm": 4.0}, "mean_interband_ε2_from_800_to_2500_nm": 39}, "structure": {"cell": {"a": 7.136, "c": 3.351}, "sites": [["Ta", "3f", 0.4072, 0, 0], ["Ta", "3g", 0.7483, 0, 0.5], ["Co", "1a", 0, 0, 0], ["Ga", "2d", "1/3", "2/3", 0.5]], "relaxed_in": "r²SCAN", "starting_structure": "a calculated one from the Open Quantum Materials Database"}, "ground_state": {"method": "r²SCAN", "program": "dft", "energy_above_hull_meV_per_atom": 22, "magnetic_order": "none"}, "notes_on_the_results": {"notes": ["The free electrons' plasma energy is 3.64 eV (2.0 across c and 5.6 along c). The plasmon is given for light polarised along c, where the crystal conducts best. That polarisation's ε₁ first rises through zero at 1.59 eV, but with an ε₂ of 24 that is too damped to count as a plasmon. The lowest zero that is sharp, or has little loss, is the plasmon at 20.42 eV.", "For light polarised along c, the ε₂ of the transitions between bands is already over 1 at 0.3 eV, the lowest energy that is looked at, so no onset is given. A clear window, in which it stays under 1 just above the plasmon, is looked for only where the plasmon lies under 5 eV.", "At 633 nm, by axis, ε is 3.1 + 24i across c and −0.75 + 22i along c.", "The absorption of a small sphere of it in water has no strong, clear peak between 0.5 and 5 eV, but rises to 39 μm² per μm³ by 5 eV. The sphere's plasmon needs ε₁ near −3.5 and a small ε₂.", "From 0.3 eV, the lowest energy that is looked at, to 1.58 eV, ε₁ is negative for one polarisation and positive for another, and that is the widest of several such stretches. But to count as hyperbolic it has to be larger in size than ε₂ in both, and no such range is 0.05 eV wide. Within that stretch it comes nearest at 0.60 eV, where ε is 32 + 52i across c and −39 + 59i along c."]}, "run_times": {"this_property": ["r²SCAN single point with independent-particle optics (9 atoms, 468 k-points, 143 bands, k·p interpolation between the k-points): 79 s on 4 vCPUs (AMD EPYC)."]}}